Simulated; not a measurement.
{"formula": "HoMnB4", "space_group": "Pbam", "property": "altermagnetism and spin splitting", "method": {"name": "r²SCAN", "program": "Our DFT code and BoltzTraP2 26.3.1", "known_error": "Its classing of a given order agreed with a second analysis for all 137 antiferromagnets in our tests, and r²SCAN overstated the largest splitting by 40% in the one metal that we set against photoemission (Yang et al., arXiv:2405.12575)."}, "notes": ["A mean splitting is over a k-mesh with points where symmetry allows no splitting, which in our tests made it typically 5% too low, and can hide most of a small one.", "The class leaves out the moments of the 4f electrons that are held in the core, and so holds only while those have no order of their own.", "The remaining notes are on the crystal's structure and ground state.", "Ho is calculated as trivalent, with its 4f electrons held in the core, so their moment and levels are left out. Its PAW file is pslibrary's, regenerated with an added f projector that was set by agreement with VASP.", "r²SCAN can give a metal moments that are too large, or that the real one lacks, and can choose the wrong order."], "structure": {"cell": {"a": 5.922, "b": 11.464, "c": 3.377}, "sites": [["Ho", "4g", 0.1269, 0.15, 0], ["Mn", "4g", 0.1308, 0.4131, 0], ["B", "4h", 0.0244, 0.6913, 0.5], ["B", "4h", 0.113, 0.5465, 0.5], ["B", "4h", 0.1374, 0.9678, 0.5], ["B", "4h", 0.2162, 0.8148, 0.5]], "relaxed_in": "r²SCAN", "starting_structure": "a calculated one from the Materials Project"}, "values": {"is_altermagnet_without_4f_moments": true, "largest_spin_moment_within_a_sphere_without_4f_moments_μB": 2.01, "wave_type": "d", "mean_splitting_in_the_top_1_eV_of_filled_states_eV": 0.045, "mean_splitting_in_the_bottom_1_eV_of_empty_states_eV": 0.052, "largest_splitting_in_those_filled_states_eV": 0.324, "largest_spin_polarisation_of_a_current_percent": 23, "is_clearly_below_other_sorts_of_order": false, "best_other_order_less_best_altermagnet_meV_per_magnetic_atom": 2.1}, "ground_state": {"method": "r²SCAN", "program": "our DFT code", "energy_above_hull_meV_per_atom": 0, "magnetic_order_without_4f_moments": "antiferromagnetic"}, "notes_on_the_results": {"notes": ["In the calculated order, spins are parallel out to 4.22 Å, and opposed in all of the Mn–Mn pairs at 4.77 Å and in none at 4.81 Å. The real crystal's pattern can be another.", "It is an altermagnet, of d-wave type. No translation or inversion takes one spin's atoms to the other's, but a twofold screw rotation does. So the two spins' bands are split, with a sign that changes across two surfaces through Γ. Of the orders that were searched, the best that isn't an altermagnet lies within 4 meV per Mn of it, which is too close to rank. The two oppose about the same shares of the near pairs of spins, so a list of orders by those shares may show them as one. An order that alternates from cell to cell is no altermagnet. For each of the 7 distinct ways to double the cell, the one that is most like this order was also run, with no atom moved from this order's own relaxed structure. The lowest of those, which alternates across the (100) planes, lies within 4 meV per Mn of it, which is too close to rank. The energy that is given for the best other order counts the lowest of the doubled cells too.", "The splittings leave out spin–orbit coupling, and are between each band and the same band of the other spin at its k-point. The largest splitting found in the top 1 eV of the filled states is 0.32 eV, between −0.16 and +0.16 eV from the Fermi level, at a point near k = (0.12, 0.25, 0.36). Bands are paired in order of energy, which understates a splitting where they cross. By BoltzTraP2, at 300 K and with one relaxation time for both spins, a current is polarised by up to 23%, one way roughly along [2 1 0] and the other way roughly along [2 −1 0]. Here k is in the reciprocal axes of the conventional cell."]}, "run_times": {"this_property": ["BoltzTraP2, band interpolation and Boltzmann transport for one spin (24 atoms, 6 bands, 256 irreducible k-points): 2 s on 16 vCPUs (Intel Xeon).", "Our DFT code, r²SCAN single point, 8 runs (spin-polarised): from 28 s (24 atoms, 192 k-points) to 98 s (48 atoms, 96 k-points) on 16 vCPUs (AMD EPYC), summing to 6.7 min.", "Together these used 1.8 vCPU-hours."]}}